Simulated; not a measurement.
{"fragment": "SiH3CH3", "formula": "SiCH6", "face": "Cu(111)", "about": "Part of a network of reactions for the thermal atomic layer deposition of Cu on itself. The slab was cut from the crystal at rev-vdW-DF2's lattice (a = 3.608 Å), and is 6.2 Å thick, with its lowest 50% of atoms held. In rev-vdW-DF2's tests of this slab with Cl, CO and an adatom, a finer k-mesh than the energies' moved an energy of adsorption by up to 0.02 eV (1.4%), a wider cell (where the site was the same) by 0.03 eV (2.2%), and more held layers by 0.04 eV (3.0%), where the percentages are of those energies' mean size.", "method": "Plane-wave PAW DFT. rev-vdW-DF2 made the structures and vibrations, from starts that learned potentials proposed, and r²SCAN+rVV10, optB88-vdW and RPBE are single points on those structures. optB88-vdW is close kin to rev-vdW-DF2, so their agreement shows little, and RPBE has no dispersion, so it binds large fragments too weakly. A star marks what is adsorbed. Each fragment is alone in its cell on a clean face, where a film that grows is crowded and rough. Energies are electronic, with no zero-point energy unless they say so. The slab is Cu64, with its lowest 32 atoms held, in a cell of 0.90 nm² by 22.5 Å, with a dipole correction. Its k-mesh is 2×2 shifted for structures and 4×4 shifted for energies, which are extrapolated from a Gaussian smearing of 0.2 eV. Each energy had a search for lower electronic states. rev-vdW-DF2's also tested for a magnet, and the other methods have spin only where it found one. Free molecules and solids were relaxed in rev-vdW-DF2 too, in cells and meshes of their own, and each method has one cutoff for them and the slab. Atoms count as bonded within 1.22 times the sum of their covalent radii plus 0.1 Å, and hollows of different stacking aren't told apart. Wavenumbers are with the slab held still, so by the reduced mass the stretch of a bond to one of its atoms is too low, by up to about half where that atom is much the lighter.", "search": "The learned potential PET-MAD relaxed 40 starts, which were made by bringing the free molecule down onto the face, and as that could put its centre on the slab, 24 more that were docked. It then tried 16 changes to the lowest. Another learned potential relaxed 96 more starts. DFT relaxed 5 of the proposed structures.", "known_errors": ["Against 9 binding energies of H, O and small molecules on Ru, Rh and Ir, derived from measurements, the mean absolute error was 0.33 eV (29% of the mean size) in rev-vdW-DF2, 0.49 (43%) in r²SCAN+rVV10, 0.33 (29%) in optB88-vdW and 0.29 (25%) in RPBE. In rev-vdW-DF2, all of them were too strong. RPBE's error is mostly that of NH₃ and two alkanes, which it binds too weakly or not at all. In rev-vdW-DF2, 7 differences between them of over 0.2 eV (0.61 on average) were 25% off, and 100% had the right sign. So rev-vdW-DF2 missed our pass mark (0.2 eV and 25%, with differences under 50% off and 85% right in sign). Trends between faces are barely tested. No measured case had a halogen, a precursor or a large ligand, or was on Mo or a compound.", "A random 75 early fragments were searched again, about three times as hard and from another seed. In rev-vdW-DF2 that found a state over 0.1 eV lower (3% of a mean formation energy) in 6 of them, by at most 0.8 eV. The larger ones among them had had about 50 to 65 starts on PET-MAD, where later ones have 112."], "first_starts_that_became_something_else_on_PET-MAD": {"SiH2CH3* + H*": 1}, "adsorption_energy_eV": {"reaction": "SiH3CH3(g) → SiH3CH3*", "rev-vdW-DF2": -0.39, "r²SCAN+rVV10": -0.75, "optB88-vdW": -0.3, "RPBE": 0.38, "range": "1.13 eV, 248% of their mean size (0.45 eV without RPBE)", "signs": "differ, but only by RPBE's"}, "formation_energy_eV": {"reaction": "CH4(g) + SiH4(g) → SiH3CH3* + H2(g)", "rev-vdW-DF2": -0.15, "r²SCAN+rVV10": -0.49, "optB88-vdW": -0.06, "RPBE": 0.7, "range": "1.19 eV, 340% of their mean size (0.43 eV without RPBE)", "signs": "differ, but only by RPBE's"}, "desorption": {"about": "Whole, by detailed balance with an ideal gas, assuming that every collision sticks with no barrier, on 15 sites a nm². It may react sooner. The adsorbate's atoms vibrate harmonically on a rigid slab, with imaginary modes and those under 50 cm⁻¹ raised to that, which understates the entropy of what is loosely bound.", "°C": [200, 300, 400], "rev-vdW-DF2_zero_point_change_on_adsorbing_eV": -0.03, "free_energy_of_adsorption_at_10_Pa_eV": {"rev-vdW-DF2": [0.72, 0.95, 1.18], "r²SCAN+rVV10": [0.36, 0.59, 0.82], "optB88-vdW": [0.81, 1.04, 1.27]}, "log10_rate_constant_per_s": {"rev-vdW-DF2": [11.7, 12.4, 12.8], "r²SCAN+rVV10": [7.9, 9.2, 10.1], "optB88-vdW": [12.7, 13.2, 13.5], "range": [4.8, 4.0, 3.4]}, "unbound_at_this_structure_or_too_weakly_bound_for_a_rate_in": ["RPBE"]}, "in_rev-vdW-DF2": {"bonded": "Si to 2 Cu; H to 1 Cu (×2)", "bonds_to_the_slab_Å": {"Si5–Cu(s)": [2.46, 2.46], "H6–Cu(s)": [1.63], "H8–Cu(s)": [1.64]}, "own_bonds_Å": {"C1–H2": 1.1, "C1–H3": 1.1, "C1–H4": 1.1, "C1–Si5": 1.88, "Si5–H6": 1.65, "Si5–H7": 1.49, "Si5–H8": 1.65}, "bader_charge_e": -0.01, "bader_charges_e": {"C1": -0.71, "H2": 0.02, "H3": 0.02, "H4": 0.02, "Si5": 2.31, "H6": -0.52, "H7": -0.65, "H8": -0.52}, "work_function_eV": {"clean": 5.02, "with_it": 4.43}, "d_band_centre_of_the_bonded_atoms_when_clean_eV": -2.44, "largest_move_of_a_slab_atom_Å": 0.09, "wavenumbers_cm-1": "44 69 108 116 154 162 376 441 649 683 725 792 845 1213 1232 1233 1363 1374 1397 1399 2132 2930 3006 3025", "poses_and_their_eV_above_it_on_the_structures_mesh": [["Si to 2 Cu; H to 1 Cu (×2)", 0.0], ["Si to 3 Cu; H to 1 Cu (×3)", 0.05]], "structure_Å": "C1 0.00 0.00 3.33; H2 0.43 -0.78 3.96; H3 -0.46 0.77 3.96; H4 0.81 0.47 2.75; Si5 -1.29 -0.74 2.17; H6 -2.08 0.62 1.69; H7 -2.40 -1.38 2.95; H8 -0.52 -2.11 1.69; Cu(s) -0.61 -1.83 0.08; Cu(s) -1.90 0.40 0.08"}, "run_times": ["a search for a fragment's poses with the learned potential PET-MAD (72 atoms): 396 s on 16 vCPUs (Intel Xeon).", "relaxations with a learned potential, and not DFT (72 atoms): 12 s on one shared H100.", "rev-vdW-DF2 relaxation of a slab, 6 runs (64 to 72 atoms): 33 to 172 s each on 16 vCPUs (AMD EPYC, Intel Xeon).", "rev-vdW-DF2 single point on a slab, with a search for lower electronic states, 4 runs (64 to 72 atoms): 61 to 476 s each on 16 vCPUs (AMD EPYC, Intel Xeon).", "r²SCAN+rVV10 single point on a slab, with a search for lower electronic states, 2 runs (64 to 72 atoms): 156 to 252 s each on 16 vCPUs (AMD EPYC, Intel Xeon).", "optB88-vdW single point on a slab, with a search for lower electronic states, 2 runs (64 to 72 atoms): 51 to 121 s each on 16 vCPUs (AMD EPYC, Intel Xeon).", "RPBE single point on a slab, with a search for lower electronic states, 2 runs (64 to 72 atoms): 42 to 43 s each on 16 vCPUs (AMD EPYC).", "rev-vdW-DF2 force constants of an adsorbate by finite differences in the DFT code, 2 runs (72 atoms): 325 to 376 s each on 16 vCPUs (AMD EPYC, Intel Xeon)."]}